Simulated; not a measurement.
{"formula": "GaPO4", "space_group": "P3_121", "property": "point defect", "of": {"defect": "interstitial Ga"}, "method": {"name": "HSE06 supercell at one k-point, with the atoms held where r²SCAN left them after a search in PBEsol, and corrected for its size", "program": "VASP 6.6.1, with our DFT code for the band gap and the permittivities, and pydefect 0.10.1 for the correction", "known_error": "This sort of defect wasn't checked systematically, but donors' levels deeper than 0.1 eV were 0.3 eV from measured ones on average, and anion vacancies' 0.5 eV."}, "notes": ["Charges from +3 to +1 were calculated, in a supercell of 72 atoms whose images lie 9.8 Å apart. There, at one mean-value k-point, away from Γ, VASP relaxed eight defect structures with PBEsol, and then, with r²SCAN, the best at each charge that the defect held. A relaxation stops, often at its first step in the second functional, once it is predicted to gain under 4 meV more in the first or 8 meV in the second, and that gain is counted. One that runs out of steps may have up to 50 meV left. The size correction (after Kumagai and Oba) uses a static permittivity of 5.5 to 5.6 by axis.", "Only its likeliest places were calculated, so a lower one may have been missed. Only the nearest neighbours are listed, so longer bonds may be left out.", "The remaining notes are on the crystal's structure and ground state.", "The gap in r²SCAN is typically 20 to 30% too narrow, by our tests."], "caution": "Some of these results are doubtful; see the notes after them.", "structure": {"cell": {"a": 4.904, "c": 11.082}, "sites": [["Ga", "3a", 0.4561, 0, "1/3"], ["P", "3b", 0.4559, 0, "5/6"], ["O", "6c", 0.0886, 0.6808, 0.2746], ["O", "6c", 0.1343, 0.7259, 0.7951]], "relaxed_in": "r²SCAN", "starting_structure": "a measured one from the Crystallography Open Database"}, "values": {"host_band_gap_eV": 6.68, "stable_charges": null, "transition_levels": [{"charges": "+3/+1", "above_valence_band_eV": 2.54, "below_conduction_band_eV": 4.14}, {"charges": "+1/0", "above_valence_band_eV": null, "below_conduction_band_eV": null}]}, "ground_state": {"method": "r²SCAN", "program": "our DFT code", "energy_above_hull_meV_per_atom": 0, "magnetic_order": "none"}, "notes_on_the_results": {"notes": ["VASP then ran HSE06 on three of the defect's structures and on the perfect cell, with the atoms held. Those are the states that were stable in r²SCAN or might become so, and the hybrid hasn't tested any other charge. The valence-band top is the perfect cell's highest level, moved by r²SCAN's step from its k-point to the true top, and the gap of 6.7 eV is HSE06's by our DFT code.", "The study in r²SCAN has these doubts. No charge more negative than +1 was calculated. The defect may rearrange again to take more carriers, so which of those are stable isn't known. The hybrid ran only on its structures, so a level beside a charge of 0 isn't settled here either.", "As the Fermi level rises through the gap, the defect's charge seems to go from +3 to +1, then 0. (+3/+1) lies 2.54 eV above the valence-band top and 4.14 eV below the conduction-band bottom. It takes more than one electron at once (negative U), and there the charge +2 lies 0.30 eV higher. (+1/0) isn't settled: at a charge of 0, its electron might trap itself in so polar a crystal, and no distortion that would trap it was calculated. It isn't known whether the defect can turn negative.", "Counting from the valence-band top, the study from r²SCAN's energies, in the same gap, has (+3/+1) at 2.52 eV; (+1/0) not settled. Not all of that study's levels are settled.", "At a charge of +3, it has 6 O at 1.95 to 2.12 Å. At a charge of +1, it has 3 O at 2.19 to 2.53 Å, and one O atom has moved 0.7 Å away from it.", "HSE06 often makes so wide a gap too narrow, by a few tenths of an eV or, in the widest, by over 2 eV, so levels may lie further from one edge or both than is given, and one just inside the true gap may be missed."]}, "run_times": {"this_property": ["Our DFT code, r²SCAN single point (18 atoms, 50 k-points): 16 s on 4 vCPUs (Intel Xeon).", "Our DFT code, HSE06 single point with band energies (18 atoms, 36 k-points, bands at 1 k-point): 44 s on 16 vCPUs (AMD EPYC).", "Our DFT code, r²SCAN single point with band energies (18 atoms, 108 k-points, bands at 4 k-points): 16 s on 4 vCPUs (AMD EPYC).", "Our DFT code, r²SCAN DFPT Γ-point phonons, permittivity and Born charges with their ground state (18 atoms, 50 k-points, further k-points of its own for the field's response): 2.3 min on 4 vCPUs (Intel Xeon Platinum 8259CL).", "pydefect, finite-size charge corrections, 14 runs: 2 to 3 s each on 4 vCPUs, summing to 32 s.", "Its runs, timed or not, include those on the perfect crystal, and the semilocal search for the defect's structures."]}}